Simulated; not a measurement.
{"formula": "Tl3PS4", "space_group": "Pnma", "property": "the band gap in LAK, TASK, mTASK or HLE17, semilocal stand-ins for a hybrid", "method": {"name": "a meta-GGA made for gaps, starting from the crystal as relaxed in r²SCAN+rVV10", "program": "VASP 6.6.1", "settings": {"functional": "TASK"}, "run_in": "TASK", "in_general": "Each meta-GGA is self-consistent on the ground state's structure and magnetic order, without spin–orbit coupling. Against measured gaps, our mean signed errors for s–p semiconductors and for insulators over 4.5 eV were: TASK +0.1 and −0.5 eV, mTASK +0.4 and +0.5, LAK −0.2 and −2.4, HLE17 −0.3 and −1.7, and r²SCAN −0.6 and −2.5. All were low for oxides with empty d shells, and TASK averaged −0.7 in oxides and fluorides. VASP gives the levels, and our own scripts find the band edges. Any check in GPAW calls Libxc through a wrapper of our own for LAK and HLE17, and makes some of its PAW files afresh.", "caveats": ["With Tl, Pb or Bi, TASK's gaps lay 0.9 eV over the measured ones on average in our 15 tests, partly for want of spin–orbit coupling."]}, "notes": ["With Tl, Pb or Bi, TASK's gaps lay 0.9 eV over the measured ones on average in our 15 tests, partly for want of spin–orbit coupling."], "values": {"band_gap_in_TASK_in_eV": 3.05, "excess_of_the_least_direct_gap_over_the_band_gap_in_TASK_in_eV": 0.01}, "structure": {"cell": {"a": 8.758, "b": 10.754, "c": 8.992}, "sites": [["Tl", "4c", 0.1172, 0.25, 0.1114], ["Tl", "8d", 0.0571, 0.5474, 0.3029], ["P", "4c", 0.2222, 0.25, 0.5284], ["S", "4c", 0.0068, 0.25, 0.4396], ["S", "4c", 0.2003, 0.25, 0.7576], ["S", "8d", 0.161, 0.5939, 0.9659]], "relaxed_in": "r²SCAN+rVV10", "starting_structure": "a measured one from the Crystallography Open Database"}, "notes_on_the_results": {"notes": ["Band gap in TASK, by VASP, on the structure that r²SCAN+rVV10 gave: 3.05 eV, indirect, from Γ to a point near k = (0, 0.17, 0). At their nearest, the two edges' k-points lie 0.10 Å⁻¹ apart. The least direct gap is 3.06 eV, at Γ. Here k is in the reciprocal axes of the conventional cell.", "Band gap in r²SCAN+rVV10 itself, by our DFT code in the ground state: 2.20 eV, direct, at a point near k = (0, 0, 0.17)."]}, "run_times": {"this_calculation": ["VASP, TASK ground state and band-edge search (32 atoms, 3×3×3 k-mesh): 48 min on 16 vCPUs (AMD EPYC)."]}}